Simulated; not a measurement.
{"formula": "Ca4Ni3C5", "space_group": "C2/m", "property": "dilute substitutional solute", "of": {"solute": "O", "on_the_site_of": "C"}, "method": {"name": "r²SCAN supercell, relaxed in a fixed cell and corrected for its strain", "program": "dft", "known_error": "In pure non-magnetic metals, plain r²SCAN missed 22 measured heats of solution by 0.13 eV on average and up to 0.5, 32 changes of volume by 0.6 Å³ and up to 3.8, with transition metals' the worst, and 18 bindings with a vacancy by 0.07 eV and up to 0.2, and all three heats at saturation were 0.3 to 0.7 eV too high; no compound was checked."}, "notes": ["One atom of O took the place of one of C in a supercell of 60 atoms that repeats every 9.7 Å, and the atoms were relaxed in the fixed cell. Each of three unlike sites was calculated.", "An element's sites are numbered in the order in which the structure lists them."], "structure": {"cell": {"a": 11.049, "b": 3.744, "c": 9.743, "beta": 112.56}, "sites": [["Ca", "4i", 0.1001, 0, 0.3983], ["Ca", "4i", 0.2555, 0, 0.8368], ["Ni", "2a", 0, 0, 0], ["Ni", "4i", 0.4589, 0, 0.163], ["C", "2b", 0, 0.5, 0], ["C", "4i", 0.3277, 0, 0.3888], ["C", "4i", 0.3983, 0, 0.3095]], "relaxed_in": "r²SCAN", "starting_structure": "a calculated one from the Materials Project"}, "values": {"replaces": "C", "site": ["C", "2b", 0, 0.5, 0], "heat_of_solution_from_its_element_eV": -2.97, "chemical_potential_of_the_replaced_atom_for_that_heat_from_its_element_eV": -0.49, "heat_of_solution_at_saturation_eV": 3.3, "change_of_volume_Å3_per_solute_atom": 0.4}, "ground_state": {"method": "r²SCAN", "program": "dft", "energy_above_hull_meV_per_atom": 0, "magnetic_order": "none"}, "notes_on_the_results": {"notes": ["Its heat of solution on C1 is −2.97 eV, counted from O₂ molecules, so dissolving it gives off heat. That is for the growth of the host that favours the solute most, with a chemical potential, counted from the element at 0 K, of −0.49 eV for C, in equilibrium with solid Ca₄Ni₃ from our own calculations. The heat would be −2.66 eV on C2 and −1.56 eV on C3. At saturation the heat on C1 is 3.30 eV, with chemical potentials, counted from the elements at 0 K, of −6.16 eV for O and −0.38 eV for C, in equilibrium with solid CaNiC₂ from our own calculations, solid CaNi₃ from the Materials Project and solid CaO from the Materials Project. That heat depends on how stable solid CaNiC₂ really is, for which only a predicted structure was used. The higher the heat at saturation, the less dissolves there. The other elements' sites weren't calculated, and may be cheaper.", "With the O on C1, relaxing moves the nearest atoms: 4 Ni by 0.04 Å outwards on average. The O stays on the site, and as nearest neighbours has 4 Ni at 1.84 to 1.94 Å. By the cell's stress and the host's bulk modulus, each atom of O would swell the crystal by 0.4 Å³, or 2% of a mean atom's volume. This state has no moments, and no run started with one on the solute.", "On C2 the O would change the volume by −3.9 Å³, and has 1 C at 1.33 Å. On C3 it would change the volume by −2.7 Å³, and has 1 C at 1.47 Å.", "No site between the atoms was calculated. Each cell was relaxed again after the O had been pushed 0.3 Å off its place, so that no symmetry could hold it. That gained no more than 0.02 eV. A lower form may still have been missed. Zero-point motion and the entropy of vibrations are left out."]}, "run_times": {"this_property": ["Choice of a supercell: 2 s on 16 vCPUs (Intel Xeon).", "r²SCAN single point, 9 runs: from 11 s (12 atoms, 810 k-points) to 11 min (60 atoms, 162 k-points) on 16 vCPUs, summing to 25 min.", "r²SCAN relaxation in a fixed cell, 9 runs (60 atoms, 3×3×3 k-mesh): from 43 s (5 steps) to 3.4 min (9 steps) on 16 vCPUs, summing to 19 min.", "Together these used 12 vCPU-hours.", "Its runs, timed or not, include those on the perfect crystal, but not any shared ones behind its elements' energies and its competing phases."]}}